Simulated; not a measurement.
{"formula": "Tl2PbCl2F2", "space_group": "I4/mmm", "property": "refractive index and optical absorption", "method": {"name": "r²SCAN with spin–orbit coupling, by independent particles, with the shift that would give HSE06's gap without the coupling, and without excitons, local fields or phonons", "program": "dft", "known_error": "In our tests it missed 15 measured gaps of compounds of Tl, Pb or Bi by 0.4 eV on average, mostly too low, and eight refractive indices were 4% too high."}, "notes": ["Each transition is smeared by 0.1 eV, which limits how well an onset is placed.", "In our tests on five halides of Tl or Pb, HSE06's gap with the coupling was 0.4 to 1.0 eV narrower than the measured one.", "The remaining notes are on the crystal's structure and ground state.", "Without spin–orbit coupling, the gap in r²SCAN+rVV10 of a halide of Tl or Pb is typically about 10% too narrow.", "With spin–orbit coupling a gap in r²SCAN+rVV10 is usually too narrow, so it needn't be nearer the real one than the gap without."], "values": {"refractive_index_at_long_wavelengths": 2.06, "electronic_permittivity": 4.24, "refractive_index_at_589_nm": 2.16, "refractive_index_at_589_nm_by_polarisation": {"across c": 2.09, "along c": 2.29}, "birefringence_at_long_wavelengths": 0.17, "birefringence_at_589_nm": 0.205, "abbe_number": 13, "onset_of_direct_absorption_at_1_per_μm_eV": 3.12, "onset_above_band_gap_eV": 0.02, "onset_of_direct_absorption_at_10_per_μm_eV": 3.79, "direct_absorption_at_589_nm_per_μm": 0, "efficiency_of_an_ideal_solar_cell_0.5_μm_thick_by_direct_absorption_percent": 3.2}, "structure": {"cell": {"a": 4.72, "c": 16.18}, "sites": [["Tl", "4e", 0, 0, 0.3648], ["Pb", "2a", 0, 0, 0], ["Cl", "4e", 0, 0, 0.1792], ["F", "4c", 0, 0.5, 0]], "relaxed_in": "r²SCAN+rVV10", "starting_structure": "a calculated one from the Alexandria database"}, "ground_state": {"method": "r²SCAN+rVV10", "program": "dft", "energy_above_hull_meV_per_atom": 85, "magnetic_order": "none"}, "notes_on_the_results": {"notes": ["Every transition is moved up by 0.57 eV, which without the coupling would make the least direct gap 3.66 eV, as in HSE06. The coupling narrows r²SCAN's least direct gap by 0.54 eV, to 2.55 eV, which the shift makes 3.12 eV. It narrows r²SCAN's band gap by 0.35 eV, and the same change turns the 3.46 eV in HSE06 into 3.11 eV.", "The polarisations' onsets lie close together: their spread, from where one reaches 1 per μm to where all do, is 0.02 eV.", "Up to 10 eV, the mean ε₂, smoothed by 0.1 eV, has peaks of 6.1 at 5.8 eV and 5.7 at 6.8 eV.", "Sunlight (AM1.5G) offers 1.3 mA/cm² above the band gap of 3.11 eV, of which a film 500 nm thick on a mirror, with no reflection at its front, absorbs 1.2. With only the radiative loss of a perfect absorber with that gap, a film's efficiency would be 3.2%.", "Without the coupling, by the same functional and shift, absorption would reach 1 per μm at 3.66 eV, which is 0.20 eV above its band gap of 3.46 eV; the spread between polarisations would be 0.16 eV; the index at 589 nm would be 2.09; the Abbe number would be 17.6; a film's efficiency would be 0.6%."]}, "run_times": {"this_property": ["r²SCAN single point, 2 runs (7 atoms): 10 s (75 k-points) and 14 s (243 k-points) on 4 vCPUs (Intel Xeon).", "r²SCAN single point with band energies, 3 runs (7 atoms, 75 k-points): from 7 s (bands at 9 k-points) to 10 s (bands at 40 k-points) on 4 vCPUs (Intel Xeon), summing to 24 s.", "HSE06 single point with band energies (7 atoms, 75 k-points, bands at 4 k-points): 27 s on 16 vCPUs (Intel Xeon).", "r²SCAN+SOC single point with band energies (7 atoms, 75 k-points, with a search for the band edges over many further k-points): 3 s on 16 vCPUs (AMD EPYC).", "r²SCAN+SOC single point with independent-particle optics (7 atoms, 147 k-points, 18,375-point k-mesh for the optics, 136 bands): 16 min on 16 vCPUs (Intel Xeon).", "r²SCAN single point with independent-particle optics (7 atoms, 147 k-points, 18,375-point k-mesh for the optics, 68 bands): 2.4 min on 16 vCPUs (Intel Xeon).", "r²SCAN single point with independent-particle optics (7 atoms, 100 k-points, 50-point k-mesh for the optics, 68 bands, k·p interpolation between the k-points): 38 s on 4 vCPUs (Intel Xeon).", "Together these used 5.2 vCPU-hours."]}}